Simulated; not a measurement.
{"formula": "LaMnGe3", "space_group": "Cmmm", "property": "electric field gradients and quadrupole couplings", "method": {"name": "r²SCAN", "program": "dft", "known_error": "In our tests on 74 crystals, none a known magnet or with a U, 83 quadrupole couplings lay typically 10% from the measured ones, but small ones can be far off, and in four salts with nearly degenerate d orbitals Fe's Mössbauer splittings were mostly 1.6 to 3 times too large."}, "notes": ["The gradients are for atoms at rest. Vzz is the tensor's principal value of largest size. A coupling is the size of eQVzz/h, for the isotope's tabulated quadrupole moment Q (Stone, IAEA, INDC(NDS)-0833, 2021). A site's number counts its element's sites in the structure's order.", "The gradients are those of the magnetic state, whose order, uneven filling of the orbitals or slight distortion can give a site a gradient or an asymmetry that the structure's symmetry forbids. Where it makes a site's atoms differ, the largest is given. An NQR line leaves out the hyperfine field of that order, which would split it.", "The remaining notes are on the crystal's structure and ground state.", "r²SCAN can give a metal moments that are too large, or that the real one lacks, and can choose the wrong order."], "caution": "Some of these results are doubtful; see the notes after them.", "values": {"sites": {"La": {"Vzz_1e21_V_per_m2": -0.73, "asymmetry": 0.82, "isotope": "139La", "quadrupole_coupling_size_MHz": 3.66, "highest_NQR_line_MHz": 0.727}, "Mn": {"Vzz_1e21_V_per_m2": 2.95, "asymmetry": 0.0, "Vzz_axis": "along b (towards a neighbouring Ge)", "isotope": "55Mn", "quadrupole_coupling_size_MHz": 23.5, "highest_NQR_line_MHz": 7.06}, "Ge1": {"Vzz_1e21_V_per_m2": 14.3, "asymmetry": 0.28, "isotope": "73Ge", "quadrupole_coupling_size_MHz": 67.9, "highest_NQR_line_MHz": 11.2}, "Ge2": {"Vzz_1e21_V_per_m2": 15.3, "asymmetry": 0.35, "isotope": "73Ge", "quadrupole_coupling_size_MHz": 72.6, "highest_NQR_line_MHz": 12.0}, "Ge3": {"Vzz_1e21_V_per_m2": 11.7, "asymmetry": 0.03, "isotope": "73Ge", "quadrupole_coupling_size_MHz": 55.2, "highest_NQR_line_MHz": 9.2}}}, "structure": {"cell": {"a": 4.368, "b": 21.893, "c": 4.417}, "sites": [["La", "4i", 0, 0.1677, 0], ["Mn", "4j", 0, 0.3952, 0.5], ["Ge", "4i", 0, 0.4437, 0], ["Ge", "4j", 0, 0.0563, 0.5], ["Ge", "4j", 0, 0.2812, 0.5]], "relaxed_in": "r²SCAN", "starting_structure": "a calculated one from the Alexandria database"}, "ground_state": {"method": "r²SCAN", "program": "dft", "energy_above_hull_meV_per_atom": 102, "magnetic_order": "antiferromagnetic"}, "notes_on_the_results": {"notes": ["By Löwdin's projections, Mn's d orbitals hold 5.70 electrons, and dxy + dx²−y² − (dxz + dyz)/2 − dz² is +0.19, with z along the axis of Vzz. These counts move charge from anions to cations, so they compare only between sites with like neighbours, and to about 0.03 electron. A positive imbalance makes Vzz more positive, but uneven p orbitals, which aren't counted, often outweigh it.", "At La, Ge1, Ge2 and Ge3, a coarser mesh of k-points may change the gradient by up to a quarter, or by 0.04 × 10²¹ V/m² where it is small.", "Where the asymmetry is near 1, Vzz's sign and axis say little.", "The remaining notes are on the crystal's structure and ground state.", "Another structure of this formula, one built by analogy with a form of LaCrGe₃, in space group P6_3/mmc, lies 52 meV per atom below the crystal."]}, "run_times": {"this_property": ["r²SCAN single point with electric field gradients, 2 runs (10 atoms, spin-polarised): 1.8 min (900 k-points) and 5.2 min (1,980 k-points) on 16 vCPUs (Intel Xeon).", "r²SCAN single point (10 atoms, 480 k-points, spin-polarised): 1.9 min on 16 vCPUs (Intel Xeon).", "Together these used 2.4 vCPU-hours."]}}